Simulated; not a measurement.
{"title": "PHC(CH₃)₃* → PC(CH₃)₃* + H*, at the two atoms of one dimer (Ge–PHC(CH₃)₃ and Ge–H) on Ge(001)-2×1", "sort": "decomposition of an adsorbed fragment", "process": "epitaxy on Ge from the vapour, or its doping, pretreatment or contamination", "equation": "PHC(CH₃)₃* → PC(CH₃)₃* + H*", "surface": "Ge(001)-2×1: rows of dimers, eight to a cell. It is clean but for the reacting site. The site is the two atoms of one dimer (Ge and Ge), of which the first bears PHC(CH₃)₃ and the second H. In the equation, * marks a group on the surface.", "series": [{"series": "decomposition of an adsorbed fragment, as the reaction changes (crystal: Ge; face: (001)-2×1; cover of the other sites: none; site: the two atoms of one dimer; other atom's group: H)", "what_changes": "the reaction", "here": "PHC(CH₃)₃* → PC(CH₃)₃* + H*, at the two atoms of one dimer (Ge–PHC(CH₃)₃ and Ge–H)"}, {"series": "decomposition of an adsorbed fragment, as the crystal changes (reaction: PHC(CH₃)₃* → PC(CH₃)₃* + H*; face: (001)-2×1; cover of the other sites: none; site: the two atoms of one dimer; other atom's group: H)", "what_changes": "the crystal", "here": "Ge, at the two atoms of one dimer (Ge–PHC(CH₃)₃ and Ge–H)"}, {"series": "decomposition of an adsorbed fragment, as the site changes (reaction: PHC(CH₃)₃* → PC(CH₃)₃* + H*; crystal: Ge; face: (001)-2×1; cover of the other sites: none; other atom's group: H)", "what_changes": "the site", "here": "at the two atoms of one dimer (Ge–PHC(CH₃)₃ and Ge–H)"}], "method": {"slab": "The slab has 7 atomic layers, and was built at the bulk's r²SCAN+rVV10 lattice constants. Its lowest two layers are held, as is the underside's ending of H. The top's reconstruction and cover were chosen, and weren't tested against others. For this record DFT relaxed all but the 64 held atoms of the slab's 160 (Ge₁₁₂PC₄H₄₃), in a periodic cell of 16.00 by 16.00 Å at 90° (2.56 nm²) that is 27.5 Å high.", "dft": "Plane-wave PAW DFT in our DFT code, with a cutoff of 510 eV (around which the plane waves fade out), the single k-point (0.25, 0.25), Gaussian smearing of 0.02 eV and a dipole correction. Structures were converged on r²SCAN+rVV10's own forces, to 0.03 eV/Å unless a doubt says otherwise, by our optimiser, in which a learned potential only chooses the next point. Each energy is then a single point with a search for lower electronic states, magnetic ones included. The values in HSE06-D3(BJ), rev-vdW-DF2 and RPBE are such single points on r²SCAN+rVV10's structures, and not those methods' own minima or saddles. RPBE has no dispersion term, so can put a state that dispersion binds, as it does a large adsorbed molecule, far too high.", "search": "Paths were searched with the potential PET-MAD (PET-MAD-S 1.6, learned from r²SCAN without spin), with D3(BJ) added. From 10 choices of reacting atoms it relaxed 112 poses with the bonds half made, tried to climb from 17 of them to saddles, and drove the bonds from 10 other starts, and found 13 paths, repeats included. The choices were of these sorts: the group's H moves to a surface Ge atom that is two bonds from its site, and its P atom bonds to a surface Ge atom that is bonded to its site; the group's H moves to a surface Ge atom that is two bonds from its site, and its P atom bonds to a surface Ge atom that is two bonds from its site; the group's H moves to a surface Ge atom that is three or more bonds from its site, and its P atom bonds to a surface Ge atom that is bonded to its site; the group's H moves to a surface Ge atom that is three or more bonds from its site, and its P atom bonds to a surface Ge atom that is two bonds from its site. 3 of the lowest paths were then tried in DFT. The record gives one that runs downhill from the gas if there is one, and otherwise the lowest, preferring those without side reactions. Each saddle has a negative curvature in DFT, and was followed down on both sides. A lower path, or another reaction altogether, may exist.", "zero_point_terms": "They are harmonic, from the vibrations of 10 atoms at and around the reacting bonds, with all the others held. Each is for r²SCAN+rVV10's own states, and needn't suit a method whose value is between others.", "warnings": "The optimiser's points go through the program's interface for dynamics, which can warn of a trajectory's energy whenever the search jumps to an unrelated structure. A real change of electronic state at a given structure shows against its single point, and is then listed as a doubt."}, "known_errors": ["This sort of step missed our check against measurements. Against a barrier that we estimated from the measured lifetime of SiH₃ on Si(001) and an assumed prefactor, with zero-point terms added and the lowest of our mechanisms, r²SCAN+rVV10 was 0.34 eV too low (36% of its size). On the same structures the error was 0.34 eV (37%) in HSE06-D3(BJ), 0.53 eV (56%) in rev-vdW-DF2, 0.40 eV (43%) in RPBE.", "In 94 random steps of this kind, a second search with two to four times the tries found a path more than 0.1 eV lower, or one with no barrier, in 6, where barriers averaged 1.0 eV. Six slower ones hadn't ended, and neither search can find a mechanism that wasn't among its routes.", "On our structures, mostly of non-metals, VASP's single points repeated 133 of r²SCAN+rVV10's barriers to 0.008 eV on average (1% of their mean size), and 159 reaction energies to 0.012 eV (1%). A finer k-mesh moved such values by under 0.01 eV on average (under 1%), and by 0.17 eV at most.", "Energies are electronic ones, extrapolated to no smearing, with no zero-point, thermal or entropy terms and no spin–orbit coupling. They hold for this slab and coverage, and the slab's size wasn't varied for this case."], "reacting_bonds": {"site_and_mechanism": "the group's H moves to a surface Ge atom that is three or more bonds from its site, and its P atom bonds to a surface Ge atom that is two bonds from its site", "bonds_to_form": ["H160–Ge16", "P146–Ge15"], "bonds_to_break": ["P146–H160"]}, "outcome": "Two saddles were found on the path.", "values": [{"quantity": "barrier", "definition": "The energy of saddle 2 less that of the surface before the step. It's the path's largest rise from a minimum to a later saddle.", "eV": {"r²SCAN+rVV10": 1.29, "HSE06-D3(BJ)": 1.5, "rev-vdW-DF2": 1.25, "RPBE": 1.14}, "agreement": "The slab's 3 methods with dispersion span 0.25 eV, or 19% of r²SCAN+rVV10's value.", "zero_point_term_to_add_eV": {"r²SCAN+rVV10": -0.1}}, {"quantity": "reverse barrier", "definition": "The energy of saddle 2 less that of the path's end. It's the largest such rise on the way back from the path's end.", "eV": {"r²SCAN+rVV10": 1.08, "HSE06-D3(BJ)": 1.16, "rev-vdW-DF2": 0.95, "RPBE": 0.79}, "agreement": "The slab's 3 methods with dispersion span 0.21 eV, or 19% of r²SCAN+rVV10's value.", "zero_point_term_to_add_eV": {"r²SCAN+rVV10": -0.08}}, {"quantity": "reaction energy", "definition": "The energy of the path's end less that of the surface before the step. It's negative where the step releases energy. The product is the minimum in which this path ends, and may not be the lowest.", "eV": {"r²SCAN+rVV10": 0.21, "HSE06-D3(BJ)": 0.34, "rev-vdW-DF2": 0.3, "RPBE": 0.35}, "agreement": "The slab's 3 methods with dispersion agree on the sign, and span 0.13 eV, or 62% of r²SCAN+rVV10's value. RPBE, without dispersion, has the same sign as r²SCAN+rVV10.", "zero_point_term_to_add_eV": {"r²SCAN+rVV10": -0.03}}, {"quantity": "reaction energy to the lowest product found", "definition": "The same equation's energy, to the lowest product of a separate search over sites and conformers, which was built by rule and relaxed by DFT. No path to that product was calculated. This case's series take this value. Its route or site, before it relaxed: the group's P atom bridges to a Ge atom of the next dimer along the row, and what it loses takes that dimer's other atom. In it Ge15 is bonded to P146, Ge27, Ge16 and Ge31; Ge16 is bonded to H160, Ge28, Ge32 and Ge15; P146 is bonded to C147, Ge11 and Ge15; H160 is bonded to Ge16.", "eV": {"r²SCAN+rVV10": 0.08, "HSE06-D3(BJ)": 0.18, "rev-vdW-DF2": 0.17, "RPBE": 0.01}, "agreement": "The slab's 3 methods with dispersion agree on the sign, and span 0.10 eV."}], "rate_constants": {"about": "log₁₀ of rates in s⁻¹ over one saddle at one site, by harmonic transition-state theory. Each takes its method's energies, and r²SCAN+rVV10's quantum vibrations of the atoms that the zero-point terms cover, with those under 50 cm⁻¹ raised to that. The spread is that of the methods with dispersion. It isn't the whole error, since tunnelling, other paths, anharmonic motion and the other atoms' entropy are left out. None is given where a barrier is too low for the theory, or from a molecule that the method binds by under 3kT. They haven't been checked against measurements, and aren't rates of growth or etching.", "tables": [{"of": "From the surface before the step over saddle 2.", "rates": [{"celsius": 300, "log10_per_second": {"r²SCAN+rVV10": 2.2, "HSE06-D3(BJ)": 0.3, "rev-vdW-DF2": 2.5, "RPBE": 3.4}, "spread_in_decades": 2.2}, {"celsius": 400, "log10_per_second": {"r²SCAN+rVV10": 3.7, "HSE06-D3(BJ)": 2.2, "rev-vdW-DF2": 4.0, "RPBE": 4.8}, "spread_in_decades": 1.8}, {"celsius": 500, "log10_per_second": {"r²SCAN+rVV10": 4.9, "HSE06-D3(BJ)": 3.5, "rev-vdW-DF2": 5.2, "RPBE": 5.9}, "spread_in_decades": 1.7}]}, {"of": "Backwards from the path's end over saddle 2.", "rates": [{"celsius": 300, "log10_per_second": {"r²SCAN+rVV10": 4.2, "HSE06-D3(BJ)": 3.5, "rev-vdW-DF2": 5.3, "RPBE": 6.7}, "spread_in_decades": 1.8}, {"celsius": 400, "log10_per_second": {"r²SCAN+rVV10": 5.5, "HSE06-D3(BJ)": 4.9, "rev-vdW-DF2": 6.5, "RPBE": 7.7}, "spread_in_decades": 1.6}, {"celsius": 500, "log10_per_second": {"r²SCAN+rVV10": 6.5, "HSE06-D3(BJ)": 6.0, "rev-vdW-DF2": 7.4, "RPBE": 8.4}, "spread_in_decades": 1.4}]}]}, "states": {"about": "All of these are r²SCAN+rVV10's, unless a key names another method. An atom's number is its place in the cell, and a bonded neighbour is any atom within about 1.3 times the sum of the covalent radii, which at a saddle can be a mere contact. Energies count from the surface before the step, with any arriving gas far away. An imaginary wavenumber is from DFT's curvature along a direction that the optimiser's model gave, so its size is a lower limit. Stiff vibrations are the harmonic ones above 1300 cm⁻¹, of the atoms around the reacting bonds alone. Bader's charges are left out where their basins were doubtful, and on a slab with covalent bonds between like atoms, where their signs can mislead. Löwdin's are on another scale, and are too positive by the electrons that their orbitals miss, as their mean shows. A slab's gap and edges are those of the whole thin slab at its k-points, surface states and underside included, so they aren't the material's own. Those points omit Γ, so they can overstate even the slab's gap, and serve only to compare states. The dipole is the whole cell's, and is positive where its positive end is on top.", "in_order": [{"state": "the surface before the step", "is": "a minimum", "energy_eV": 0.0, "lengths_Å": {"H160–Ge16": 6.06, "P146–Ge15": 4.67, "P146–H160": 1.42}, "stiff_vibrations_per_cm": [2351], "bonded_neighbours_Å": {"Ge15": "Ge27 2.44, Ge31 2.44, Ge16 2.51", "Ge16": "Ge15 2.51, Ge32 2.53, Ge28 2.53", "P146": "H160 1.42, C147 1.89, Ge11 2.33", "H160": "P146 1.42"}, "loewdin_charges_e": {"Ge15": 0.21, "Ge16": -0.09, "P146": 0.17, "H160": 0.02, "mean of all atoms": 0.03}, "gap_eV": {"r²SCAN+rVV10": 0.74, "HSE06-D3(BJ)": 1.09}, "band_edges_from_the_vacuum_eV": {"r²SCAN+rVV10": {"highest_filled": -5.01, "lowest_empty": -4.28}, "HSE06-D3(BJ)": {"highest_filled": -5.13, "lowest_empty": -4.03}}, "dipole_e_Å": 0.08}, {"state": "the path's start", "is": "a minimum", "energy_eV": 0.01, "lengths_Å": {"H160–Ge16": 6.0, "P146–Ge15": 4.68, "P146–H160": 1.42}}, {"state": "saddle 1", "is": "a saddle", "energy_eV": 0.33, "lengths_Å": {"H160–Ge16": 4.12, "P146–Ge15": 3.05, "P146–H160": 1.42}, "angles_deg": {"P146–H160–Ge16": 76, "H160–P146–Ge15": 123}, "imaginary_wavenumber_per_cm": 49, "stiff_vibrations_per_cm": [2351], "bonded_neighbours_Å": {"Ge15": "Ge27 2.45, Ge31 2.52, Ge16 2.57", "Ge16": "Ge28 2.52, Ge32 2.54, Ge15 2.57", "P146": "H160 1.42, C147 1.87, Ge11 2.37", "H160": "P146 1.42"}, "loewdin_charges_e": {"Ge15": 0.15, "Ge16": -0.1, "P146": 0.29, "H160": 0.03, "mean of all atoms": 0.03}, "gap_eV": {"r²SCAN+rVV10": 0.74, "HSE06-D3(BJ)": 1.09}, "dipole_e_Å": 0.33}, {"state": "intermediate 1", "is": "a minimum", "energy_eV": 0.25, "lengths_Å": {"H160–Ge16": 3.54, "P146–Ge15": 2.53, "P146–H160": 1.42}}, {"state": "saddle 2", "is": "a saddle", "energy_eV": 1.29, "lengths_Å": {"H160–Ge16": 1.77, "P146–Ge15": 2.39, "P146–H160": 1.86}, "angles_deg": {"P146–H160–Ge16": 117, "H160–P146–Ge15": 80}, "imaginary_wavenumber_per_cm": 914, "bonded_neighbours_Å": {"Ge15": "P146 2.39, Ge27 2.42, Ge16 2.49, Ge31 2.51", "Ge16": "H160 1.77, Ge28 2.47, Ge15 2.49, Ge32 2.50", "P146": "C147 1.87, Ge15 2.39, Ge11 2.47", "H160": "Ge16 1.77"}, "loewdin_charges_e": {"Ge15": -0.01, "Ge16": -0.02, "P146": 0.3, "H160": 0.01, "mean of all atoms": 0.03}, "gap_eV": {"r²SCAN+rVV10": 0.6, "HSE06-D3(BJ)": 0.93}, "dipole_e_Å": 0.41}, {"state": "the path's end", "is": "a minimum", "energy_eV": 0.21, "lengths_Å": {"H160–Ge16": 1.54, "P146–Ge15": 2.47, "P146–H160": 3.67}, "stiff_vibrations_per_cm": [2055], "bonded_neighbours_Å": {"Ge15": "Ge27 2.44, Ge16 2.50, Ge31 2.60, P146 2.47", "Ge16": "H160 1.54, Ge28 2.44, Ge32 2.45, Ge15 2.50", "P146": "C147 1.88, Ge11 2.45, Ge15 2.47", "H160": "Ge16 1.54"}, "loewdin_charges_e": {"Ge15": 0.02, "Ge16": 0.11, "P146": 0.14, "H160": -0.01, "mean of all atoms": 0.03}, "gap_eV": {"r²SCAN+rVV10": 0.68, "HSE06-D3(BJ)": 1.05}, "dipole_e_Å": 0.14}]}, "structures": {"about": "Positions in Å of the reacting groups and the atoms that hold them, with the vacuum along +z. The slab is periodic in its plane, so two bonded atoms may be printed a cell apart. The minima and saddles are r²SCAN+rVV10's.", "the path's start": "Ge11 8.84 7.99 15.36; Ge15 9.05 12.03 14.95; Ge16 11.43 11.98 15.74; Ge27 8.11 9.96 14.08; Ge28 11.89 10.09 14.12; Ge31 8.09 14.13 14.14; Ge32 11.92 13.87 14.14; P146 8.38 8.25 17.62; C147 6.57 7.80 17.91; H160 8.95 7.00 17.99", "saddle 1": "Ge11 8.90 8.16 15.26; Ge15 8.98 11.85 15.14; Ge16 11.47 11.92 15.78; Ge27 8.15 9.97 13.81; Ge28 11.91 10.12 14.07; Ge31 8.09 14.03 14.25; Ge32 11.92 13.82 14.17; P146 8.48 9.57 17.12; C147 6.91 9.09 18.01; H160 9.43 9.20 18.11", "saddle 2": "Ge11 8.86 8.29 15.38; Ge15 8.71 11.85 15.16; Ge16 11.18 11.93 15.45; Ge27 8.16 9.97 13.74; Ge28 11.89 10.04 14.03; Ge31 8.08 14.09 14.24; Ge32 11.94 13.94 14.17; P146 9.02 10.24 16.90; C147 8.08 10.37 18.51; H160 10.69 11.06 16.92", "the path's end": "Ge11 8.86 8.32 15.38; Ge15 8.74 11.73 15.40; Ge16 11.23 11.92 15.31; Ge27 8.18 10.01 13.76; Ge28 11.93 9.99 13.98; Ge31 8.10 14.00 14.30; Ge32 11.90 13.95 14.10; P146 8.72 10.00 17.16; C147 7.00 9.88 17.91; H160 11.83 11.89 16.72"}, "run_times": ["relaxations with the learned potential PET-MAD and D3(BJ) (160 atoms): 75 s on 8 vCPUs (AMD EPYC).", "r²SCAN+rVV10 relaxation in our DFT code, with the learned potential PET-MAD choosing the steps, 11 runs (160 to 162 atoms): 118 to 1,306 s each on 16 vCPUs (AMD EPYC, Intel Xeon).", "r²SCAN+rVV10 single point in our DFT code, with a search for lower electronic states, 15 runs (160 atoms): 278 to 1,005 s each on 16 vCPUs (AMD EPYC, AMD EPYC 9755, Intel Xeon, Intel Xeon 6975P-C).", "search for the step's paths with the learned potential PET-MAD and D3(BJ) (160 atoms): 4,465 s on 16 vCPUs (AMD EPYC).", "r²SCAN+rVV10 search for saddles and their ends in our DFT code, with the learned potential PET-MAD choosing the steps (160 atoms): 7,234 s on 16 vCPUs (Intel Xeon).", "rev-vdW-DF2 single point in our DFT code, with a search for lower electronic states, 2 runs (160 atoms): 305 to 425 s each on 16 vCPUs (AMD EPYC 9755, Intel Xeon 6975P-C).", "RPBE single point in our DFT code, with a search for lower electronic states, 2 runs (160 atoms): 262 to 438 s each on 16 vCPUs (Intel Xeon).", "HSE06-D3(BJ) single point in our DFT code, with a search for lower electronic states, 2 runs (160 atoms): 45 to 47 s each on one H100.", "rev-vdW-DF2 single points on 3 structures in our DFT code, with a search for lower electronic states (160 atoms): 932 s on 16 vCPUs (Intel Xeon 6975P-C).", "RPBE single points on 3 structures in our DFT code, with a search for lower electronic states (160 atoms): 680 s on 16 vCPUs (Intel Xeon).", "HSE06-D3(BJ) single points on 3 structures in our DFT code, with a search for lower electronic states (160 atoms): 150 s on one H100.", "r²SCAN+rVV10 force constants by finite differences in our DFT code, 4 runs (160 atoms): 1,744 to 3,147 s each on 16 vCPUs (AMD EPYC, Intel Xeon).", "search for the lowest product with the learned potential PET-MAD and D3(BJ) (160 atoms): 626 s on 16 vCPUs (AMD EPYC)."]}